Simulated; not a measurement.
{"formula": "NbSeBr3", "space_group": "P2/c", "property": "large polarons", "method": {"name": "r²SCAN+rVV10, by Fröhlich's model and Feynman's solution of it, from the band masses, the Born charges and the vibrations at Γ, with the response to a field in r²SCAN", "program": "dft", "known_error": "In our tests on six simple semiconductors and halides, the electrons' coupling lay within 20% of the value that follows from measurements in five (listed by Devreese, arXiv:cond-mat/0004497) and was half of it in CuCl (whose measured phonon we took from memory), and holes, edges of d or f bands and compounds of Pb, Bi or Po weren't tested."}, "notes": ["Spin–orbit coupling is left out. Where an edge is made of the levels of Se or Br, other than s levels, it can change that carrier's mass severalfold, and the other values change with the mass.", "Masses are in electron masses, at the polar phonons' energy from each band edge, and α is the Fröhlich coupling. The model leaves out short-range forces, which can trap a carrier whatever its α.", "Here k is in the reciprocal vectors of the cell that is given."], "caution": "Some of these results are doubtful; see the notes after them.", "values": {"electron_frohlich_coupling": 1.56, "electron_polaron_binding_meV": 32, "electron_polaron_mass_m_e": 1.9, "hole_frohlich_coupling": 1.65, "hole_polaron_binding_meV": 34, "hole_polaron_mass_m_e": 2.5, "mean_longitudinal_polar_phonon_meV": 20}, "structure": {"cell": {"a": 6.604, "b": 6.921, "c": 12.538, "beta": 99.07}, "sites": [["Nb", "4g", 0.0709, 0.142, 0.15], ["Se", "4g", 0.1637, 0.4143, 0.2996], ["Br", "4g", 0.1566, 0.1877, 0.5439], ["Br", "4g", 0.2556, 0.0639, 0.8074], ["Br", "4g", 0.3648, 0.2962, 0.0736]], "relaxed_in": "r²SCAN+rVV10", "starting_structure": "a calculated one from the Materials Project"}, "ground_state": {"method": "r²SCAN+rVV10", "program": "dft", "energy_above_hull_meV_per_atom": 0, "magnetic_order": "none"}, "notes_on_the_results": {"notes": ["ε∞ is 5.42 and ε₀ is 7.31, and 1/ε∞ − 1/ε₀, as a mean over directions, is 0.0456. The longitudinal polar modes that screen most lie between 7 and 35 meV. One mean stands for them only roughly.", "Electrons, at the zone-boundary point k = (0.5, 0.5, 0): the conductivity mass is 1.4, and α uses ⟨√m⟩² = 1.6. Summed over the polar modes, α is 1.56, and with a mean phonon of 20 meV the length √(ħ/2mω) is 11.0 Å. The polaron is bound by 31.7 meV, and its mass is 1.9. With the band's anisotropy, the coupling is taken to add to the polaron's mass as α = 1.84 would in a round band. By direction and band, the masses run from about 0.68 to 3.2 or more, so one mass stands for them only roughly.", "Holes, at the zone-boundary point k = (0, 0.5, 0): the conductivity mass is 1.8, and α uses ⟨√m⟩² = 1.9. Summed over the polar modes, α is 1.65, and with a mean phonon of 20 meV the length √(ħ/2mω) is 9.9 Å. The polaron is bound by 34.3 meV, and its mass is 2.5. With the band's anisotropy, the coupling is taken to add to the polaron's mass as α = 1.90 would in a round band. By direction and band, the masses run from about 1.1 to 4.3 or more, so one mass stands for them only roughly. Another valley at a point near k = (0.49, 0.5, −0.01), 0.15 eV further from the gap, is left out.", "With so narrow a calculated gap, ε∞ and a light band's mass can be far off, and the polarons' values with them.", "The remaining notes are on the crystal's structure and ground state.", "At its size, the gap in r²SCAN+rVV10 is typically 20 to 40% too narrow, by our tests, and can be under half the real one."]}, "run_times": {"this_property": ["r²SCAN+rVV10 finite-difference Γ-point phonons with their ground state (20 atoms, 48 k-points): 12 s on one H100 GPU.", "r²SCAN DFPT permittivity and Born charges with their ground state (20 atoms, 48 k-points, further k-points of its own for the field's response): 29 s on 16 vCPUs (AMD EPYC).", "r²SCAN+rVV10 single point with band energies, 4 runs (20 atoms, 24 k-points): from 5 s (bands at 5 k-points) to 28 s (bands at 105 k-points) on 16 vCPUs (Intel Xeon), summing to 71 s.", "Together these used 27 vCPU-minutes and 12 s of an H100."]}}